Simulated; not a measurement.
{"formula": "Sc4CoPd", "space_group": "C2/c", "property": "magnetic moments under pressure", "method": {"name": "r²SCAN, from cells of slightly less and more volume with the shape and atoms relaxed, at 0 K", "program": "dft", "known_error": "In our tests of r²SCAN on three strongly magnetic metals, the net moment's fall with pressure was within 12% of the measured one in two of them, but three times too small in YFe₂, and in 29 crystals whose d ln m/d ln V was 1 or more, another meta-GGA found no magnetic order in half, and typically differed by a factor of two in the rest."}, "notes": ["The remaining notes are on the crystal's structure and ground state.", "r²SCAN puts the magnetic metals Cr, Fe and Co too low in energy beside many of their compounds, so one that has been made can seem unstable, most of all where that element is among its competing phases.", "r²SCAN can give a metal moments that are too large, or that the real one lacks, and can choose the wrong order."], "caution": "Some of these results are doubtful; see the notes after them.", "structure": {"cell": {"a": 8.16, "b": 12.068, "c": 5.591, "beta": 119.34}, "sites": [["Sc", "8f", 0.1191, 0.1738, 0.0895], ["Sc", "8f", 0.2084, 0.4327, 0.3024], ["Co", "4e", 0, 0.9993, 0.25], ["Pd", "4e", 0, 0.6365, 0.25]], "relaxed_in": "r²SCAN", "starting_structure": "a calculated one from the Alexandria database"}, "values": {"log_moment_slope_with_log_volume": 1.14, "hydrostatic_bulk_modulus_GPa": 67.5}, "ground_state": {"method": "r²SCAN", "program": "dft", "energy_above_hull_meV_per_atom": 55, "magnetic_order": "antiferromagnetic"}, "notes_on_the_results": {"notes": ["With 2% less and more volume (steps of 0.02 in ln V), and the shape and atoms relaxed, in the same magnetic order, the pressure changes by +1.41 and −1.29 GPa, which is a bulk modulus of 67.5 GPa. Each 1% of volume changes a by 0.42%, b by 0.41% and c by 0.37%, and the angles too.", "The integral of the spin density's size, which is 0.33 μB per atom, changes by −2.07% when squeezed and by +2.50% when stretched, so d ln m/d ln V is 1.14.", "Its elastic constants didn't settle whether the structure is mechanically stable, and these results are for it with its symmetry kept."]}, "run_times": {"this_property": ["r²SCAN relaxation in a fixed cell, 7 runs (24 atoms, 180 k-points, spin-polarised): from 5.0 min (2 steps) to 9.5 min (4 steps) on 16 vCPUs (Intel Xeon), summing to 50 min."]}}